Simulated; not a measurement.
{"formula": "CoNi2Al3", "space_group": "P4/mmm", "property": "magnetic ordering temperature, exchange couplings and magnons", "method": {"name": "r²SCAN linear response, with a classical Monte Carlo", "program": "The DFT code and UppASD 6.0.2"}, "notes": ["The spins are turned slightly, with all the electrons free to relax, and the energy is mapped on E = −Σ J e·e over pairs of unit vectors, so a positive J favours parallel spins.", "The Curie–Weiss temperature is much rougher than an ordering temperature, and can have the wrong sign where couplings compete.", "A coupling's neighbours are the number of such pairs that an atom of its first site has, on average.", "The remaining notes are on the crystal's structure and ground state.", "r²SCAN puts the magnetic metals Cr, Fe and Co too low in energy beside many of their compounds, so one that has been made can seem unstable, most of all where that element is among its competing phases.", "r²SCAN can give a metal moments that are too large, or that the real one lacks, and can choose the wrong order."], "caution": "Some of these results are doubtful; see the notes after them.", "structure": {"cell": {"a": 2.881, "c": 8.431}, "sites": [["Co", "1a", 0, 0, 0], ["Ni", "2g", 0, 0, 0.3345], ["Al", "1d", 0.5, 0.5, 0.5], ["Al", "2h", 0.5, 0.5, 0.1632]], "relaxed_in": "r²SCAN", "starting_structure": "a calculated one from the Alexandria database"}, "values": {"curie_temperature_K": 242, "mean_field_temperature_K": 312, "curie_weiss_temperature_K": 312, "model_keeps_the_order": true, "magnon_bandwidth_meV": 302, "spin_wave_stiffness_meV_Å2": 818, "exchange_stiffness_pJ_per_m": 4.4, "mean_spins_with_what_they_induce_μB": {"Co": 0.94}, "chief_couplings": [{"pair": "Co–Co", "distance_Å": 2.88, "neighbours": 4, "J_meV": 13.6}, {"pair": "Co–Co", "distance_Å": 4.07, "neighbours": 4, "J_meV": -2.7}, {"pair": "Co–Co", "distance_Å": 5.76, "neighbours": 4, "J_meV": 5.5}, {"pair": "Co–Co", "distance_Å": 6.44, "neighbours": 8, "J_meV": -0.9}, {"pair": "Co–Co", "distance_Å": 8.43, "neighbours": 2, "J_meV": 6.0}, {"pair": "Co–Co", "distance_Å": 8.64, "neighbours": 4, "J_meV": 1.7}, {"pair": "Co–Co", "distance_Å": 11.52, "neighbours": 4, "J_meV": 0.9}]}, "ground_state": {"method": "r²SCAN", "program": "dft", "energy_above_hull_meV_per_atom": 7, "magnetic_order": "ferromagnetic"}, "notes_on_the_results": {"notes": ["In this calculation it is a metal. The moment on Ni (0.13 μB) counts as induced, and not as a spin. Induced moments are by Hirshfeld's partitioning.", "All of one atom's couplings add up to: Co +80.7 meV. The model fades them out between 12 and 24 Å, and each sum is of the faded ones, though the chief couplings are given whole.", "In the model this order is stable against every small turn, so no spiral, canting or other order lies lower.", "Moments this small change their size as they turn, which the model leaves out, so the temperatures may be wrong by a factor of two or more.", "The magnons are from linear spin-wave theory without anisotropy. Their stiffness is the geometric mean of three principal values that run from 670 to 1200 meV Å². The higher magnons would be broadened by the electrons' spin flips. The model holds these small moments at a fixed size, so its magnons may be far off.", "The response is on a k-mesh of 1,152 points, with a smearing of 0.1 eV.", "A metal's distant couplings converge slowly. In our test on 142 metals of up to 16 atoms, by the force theorem, a k-mesh 1.5 times as fine, with the couplings faded out by 36 Å, changed the mean-field temperature by a median 1%. It changed those stiffnesses and magnon speeds that we would give as values by a median 3%, and one in ten by over 14%, and it reversed the order's stability against small turns in 9 of the metals."]}, "run_times": {"this_property": ["r²SCAN single point (6 atoms, 196 k-points, spin-polarised, light settings): 9 s on 4 vCPUs (Intel Xeon).", "r²SCAN single point with exchange couplings (6 atoms, 1,152 k-points, spin-polarised): 8.8 min on 4 vCPUs (Intel Xeon).", "UppASD, classical Heisenberg Monte Carlo temperature scan with the model's ground state and spin waves (1 spin and 404 couplings per cell, supercells of some thousands of spins): 6.4 min on 2 vCPUs (Intel Xeon).", "Together these used 48 vCPU-minutes."]}}